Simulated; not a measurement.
{"formula": "Zn2PtO4", "space_group": "P4_322", "property": "band gap under pressure", "method": {"name": "r²SCAN, from cells of slightly less and more volume with the shape and atoms relaxed, at 0 K", "program": "dft", "known_error": "In our tests of r²SCAN on nine mostly stiff crystals without moments, the gap's dE/d ln V was on average 1.0 eV from the measured one and its dE/dP 7 meV per GPa, though a soft crystal's error per GPa can be many times that."}, "notes": ["The slopes leave out spin–orbit coupling, which can change them.", "The remaining notes are on the crystal's structure and ground state.", "The gap of an oxide of Zn, Cd, In or tetravalent Sn in r²SCAN is often half the real one."], "values": {"gap_slope_with_pressure_meV_per_GPa": 15.5, "gap_slope_with_log_volume_eV": -2.78, "least_direct_gap_slope_with_log_volume_eV": -2.78, "hydrostatic_bulk_modulus_GPa": 179}, "structure": {"cell": {"a": 6.051, "c": 8.512}, "sites": [["Zn", "4a", 0, 0.2298, 0], ["Zn", "4c", 0.2529, 0.2529, 0.625], ["Pt", "4b", 0.5, 0.2449, 0], ["O", "8d", 0.0148, 0.2609, 0.2442], ["O", "8d", 0.2554, 0.4775, 0.013]], "relaxed_in": "r²SCAN", "starting_structure": "a guess, made by putting other elements into another crystal's structure, and relaxing or resizing it with learned potentials"}, "ground_state": {"method": "r²SCAN", "program": "dft", "energy_above_hull_meV_per_atom": 0, "band_gap_eV": 2.2, "band_gap_with_spin_orbit_eV": 2.15, "magnetic_order": "none"}, "notes_on_the_results": {"notes": ["With 2% less and more volume (steps of 0.02 in ln V), and the shape and atoms relaxed, the pressure changes by +3.75 and −3.42 GPa, which is a bulk modulus of 179 GPa. Each 1% of volume changes a by 0.34% and c by 0.33%.", "The r²SCAN gap changes by +56 meV when squeezed and by −55 meV when stretched, so dE/d ln V is −2.78 eV and dE/dP is 15.5 meV per GPa.", "The gap stays direct, so the least direct gap has nearly the same slope."]}, "run_times": {"this_property": ["r²SCAN relaxation in a fixed cell, 5 runs (28 atoms, 108 k-points): from 16 s (2 steps) to 41 s (5 steps) on 16 vCPUs (Intel Xeon), summing to 2.2 min.", "r²SCAN single point with band energies, 3 runs (28 atoms, 36 k-points, bands at 16 k-points): 16 s each on 4 vCPUs (Intel Xeon), summing to 48 s.", "Together these used 39 vCPU-minutes."]}}